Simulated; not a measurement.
{"formula": "CaAg6In6", "space_group": "Immm", "property": "plasma frequency and Fermi velocity", "method": {"name": "r²SCAN", "program": "The DFT code and BoltzTraP2 26.3.1", "known_error": "In our tests on 28 metals, its plasma frequencies missed the measured ones by 13% in the median and were mostly too high, most of all in the magnets Fe and FeSn, at 1.7 and 2.6 times the measured."}, "notes": ["BoltzTraP2 interpolated the bands from 2272 irreducible k-points. The sums over the Fermi surface are at 300 K, without spin–orbit coupling. The plasma frequency is Drude's, unscreened. All electrons are taken to have one mean free path λ, which isn't calculated. Correlations that make electrons heavier are left out."], "values": {"plasma_frequency_eV": 4.98, "rms_fermi_velocity_1e5_m_per_s": 7.59, "resistivity_times_mean_free_path_1e-16_ohm_m2": 16.2, "lowest_plasma_frequency_eV": 4.5, "highest_plasma_frequency_eV": 5.38, "resistivity_times_mean_free_path_along_best_axis_1e-16_ohm_m2": 14.4, "resistivity_times_mean_free_path_along_worst_axis_1e-16_ohm_m2": 18.3}, "structure": {"cell": {"a": 5.763, "b": 9.659, "c": 9.847}, "sites": [["Ca", "2a", 0, 0, 0], ["Ag", "4h", 0, 0.2666, 0.5], ["Ag", "8k", 0.25, 0.25, 0.25], ["In", "4g", 0, 0.3467, 0], ["In", "4i", 0, 0, 0.345], ["In", "4j", 0.5, 0, 0.1871]], "relaxed_in": "r²SCAN", "starting_structure": "a calculated one from the Alexandria database"}, "ground_state": {"method": "r²SCAN", "program": "dft", "energy_above_hull_meV_per_atom": 0, "magnetic_order": "none"}, "notes_on_the_results": {"notes": ["The plasma frequency is 5.38 eV along a, 5.02 along b and 4.50 along c, with a root mean square of 4.98. On their own k-mesh, these sums have 0.35 states per eV and atom at the Fermi level.", "The resistivity times λ is 14.4 × 10⁻¹⁶ Ω m² along a, 16.4 along b and 18.3 along c, with a harmonic mean of 16.2."]}, "run_times": {"this_property": ["r²SCAN single point with band energies, 10 runs (13 atoms, 160 k-points): from 9 s (bands at 54 k-points) to 61 s (bands at 1,136 k-points) on 16 vCPUs (AMD EPYC), summing to 6.1 min.", "BoltzTraP2, band interpolation and Boltzmann transport, 5 runs (13 atoms, 6 bands): from 6 s (54 irreducible k-points) to 34 s (2,272 irreducible k-points) on 4 vCPUs (AMD EPYC), summing to 64 s.", "Together these used 1.7 vCPU-hours."]}}